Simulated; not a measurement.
{"formula": "LaAsO4", "space_group": "I4_1/a", "property": "large polarons", "method": {"name": "r²SCAN, by Fröhlich's model and Feynman's solution of it, from the band masses, the Born charges and the vibrations at Γ", "program": "dft", "known_error": "In our tests on six simple semiconductors and halides, the electrons' coupling lay within 20% of the value that follows from measurements in five (listed by Devreese, arXiv:cond-mat/0004497) and was half of it in CuCl (whose measured phonon we took from memory), and holes, edges of d or f bands and compounds of Pb, Bi or Po weren't tested."}, "notes": ["Spin–orbit coupling is left out. Where the edge is made of the p, d or f levels of As, it can change a mass severalfold, and the other values change with the mass.", "Masses are in electron masses, at the polar phonons' energy from each band edge, and α is the Fröhlich coupling. The model leaves out short-range forces, which can trap a carrier whatever its α.", "Here k is in the reciprocal vectors of the cell that is given.", "The remaining notes are on the crystal's structure and ground state.", "A real form can lie above another if it is made at high pressure or temperature. DFT can also misrank two forms, as r²SCAN puts rutile above anatase, and hcp Co above bcc.", "The gap in r²SCAN is typically 20 to 30% too narrow, by our tests."], "caution": "Some of these results are doubtful; see the notes after them.", "values": {"electron_frohlich_coupling": 2.87, "electron_polaron_binding_meV": 164, "electron_polaron_mass_m_e": 1.4, "hole_frohlich_coupling": 7.39, "hole_polaron_binding_meV": null, "hole_polaron_mass_m_e": null, "mean_longitudinal_polar_phonon_meV": 55}, "structure": {"origin_choice": 2, "cell": {"a": 5.189, "c": 11.881}, "sites": [["La", "4a", 0, 0.25, 0.125], ["As", "4b", 0, 0.25, 0.625], ["O", "16f", 0.129, 0.0061, 0.7014]], "relaxed_in": "r²SCAN", "starting_structure": "a calculated one from the Materials Project"}, "ground_state": {"method": "r²SCAN", "program": "dft", "energy_above_hull_meV_per_atom": 8, "magnetic_order": "none"}, "notes_on_the_results": {"notes": ["ε∞ is 3.73 and ε₀ is 14.5, and 1/ε∞ − 1/ε₀, as a mean over directions, is 0.199. The longitudinal polar modes that screen most lie between 24 and 109 meV. One mean stands for them only roughly.", "Electrons, at Γ: the conductivity mass is 0.78, and α uses ⟨√m⟩² = 0.78. Summed over the polar modes, α is 2.87, and with a mean phonon of 55 meV the length √(ħ/2mω) is 9.4 Å. The polaron is bound by 164 meV, and its mass is 1.4. Another valley at a point near k = (0.14, 0.5, 0), 0.09 eV further from the gap, is left out.", "Holes, at Γ: the conductivity mass is 5.8, and α uses ⟨√m⟩² = 5.1, over 2 bands. Summed over the polar modes, α is 7.39, and with a mean phonon of 55 meV the length √(ħ/2mω) is 3.7 Å. The polaron is bound by 479 meV, and its mass is 240. With the band's anisotropy, the coupling is taken to add to the polaron's mass as α = 8.41 would in a round band. The bands' mixing, which is left out, would make the polaron heavier. By direction and band, the masses run from about 1.1 to 15 or more, so one mass stands for them only roughly. The polaron's binding and mass count as no value, since so strongly coupled a carrier may well trap itself and hop, which a large polaron's model doesn't describe.", "The remaining notes are on the crystal's structure and ground state.", "The crystal lies 8 meV per atom above another structure of this formula, one from the Materials Project in space group P2_1/c."]}, "run_times": {"this_property": ["r²SCAN DFPT Γ-point phonons, permittivity and Born charges with their ground state (12 atoms, 75 k-points, 75-point k-mesh for the density and further k-points of its own for the field's response): 13 s on 16 vCPUs (AMD EPYC).", "r²SCAN single point with band energies, 7 runs (12 atoms, 75 k-points): from 4 s (bands at 15 k-points) to 8 s (bands at 49 k-points) on 4 vCPUs (AMD EPYC), summing to 37 s.", "Together these used 5.9 vCPU-minutes."]}}